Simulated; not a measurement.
{"formula": "V2Cr3", "space_group": "I4/mmm", "property": "electric field gradients and quadrupole couplings", "method": {"name": "r²SCAN", "program": "dft", "known_error": "In our tests on 74 crystals, none a known magnet or with a U, 83 quadrupole couplings lay typically 10% from the measured ones, but small ones can be far off, and in four salts with nearly degenerate d orbitals Fe's Mössbauer splittings were mostly 1.6 to 3 times too large."}, "notes": ["The gradients are for atoms at rest. Vzz is the tensor's principal value of largest size. A coupling is the size of eQVzz/h, for the isotope's tabulated quadrupole moment Q (Stone, IAEA, INDC(NDS)-0833, 2021). A site's number counts its element's sites in the structure's order.", "The gradients are those of the magnetic state, whose order, uneven filling of the orbitals or slight distortion can give a site a gradient or an asymmetry that the structure's symmetry forbids. Where it makes a site's atoms differ, the largest is given. An NQR line leaves out the hyperfine field of that order, which would split it.", "The remaining notes are on the crystal's structure and ground state.", "r²SCAN puts the magnetic metals Cr, Fe and Co too low in energy beside many of their compounds, so one that has been made can seem unstable, most of all where that element is among its competing phases.", "r²SCAN can give a metal moments that are too large, or that the real one lacks, and can choose the wrong order."], "caution": "Some of these results are doubtful; see the notes after them.", "structure": {"cell": {"a": 2.937, "c": 14.774}, "sites": [["V", "4e", 0, 0, 0.4021], ["Cr", "2a", 0, 0, 0], ["Cr", "4e", 0, 0, 0.2018]], "relaxed_in": "r²SCAN", "starting_structure": "a calculated one from the Alexandria database"}, "values": {"sites": {"V": {"Vzz_1e21_V_per_m2": 0.05, "asymmetry": 0.0, "Vzz_axis": "along c", "isotope": "51V", "quadrupole_coupling_size_MHz": 0.059, "highest_NQR_line_MHz": 0.013}, "Cr1": {"Vzz_1e21_V_per_m2": 1.12, "asymmetry": 0.0, "isotope": "53Cr", "quadrupole_coupling_size_MHz": 4.06, "highest_NQR_line_MHz": 2.03}, "Cr2": {"Vzz_1e21_V_per_m2": -0.33, "asymmetry": 0.0, "isotope": "53Cr", "quadrupole_coupling_size_MHz": 1.21, "highest_NQR_line_MHz": 0.605}}}, "ground_state": {"method": "r²SCAN", "program": "dft", "energy_above_hull_meV_per_atom": 25, "magnetic_order": "antiferromagnetic"}, "notes_on_the_results": {"notes": ["At V, a coarser mesh of k-points changes the gradient by 68%.", "By Löwdin's projections, V's d orbitals hold 3.93 electrons, and dxy + dx²−y² − (dxz + dyz)/2 − dz² is +0.01, with z along the axis of Vzz. These counts move charge from anions to cations, so they compare only between sites with like neighbours, and to about 0.03 electron. A positive imbalance makes Vzz more positive, but uneven p orbitals, which aren't counted, often outweigh it.", "At Cr1 and Cr2, a coarser mesh of k-points may change the gradient by up to a quarter, or by 0.04 × 10²¹ V/m² where it is small."]}, "run_times": {"this_property": ["r²SCAN single point with electric field gradients, 2 runs (10 atoms, spin-polarised): 37 s (1,350 k-points) and 96 s (3,136 k-points) on 16 vCPUs (AMD EPYC).", "r²SCAN single point (10 atoms, 800 k-points, spin-polarised): 33 s on 16 vCPUs (AMD EPYC).", "Together these used 44 vCPU-minutes."]}}